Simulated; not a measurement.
{"formula": "NaMn(HCO2)3", "space_group": "P2_13", "property": "a calculation that gave no result", "of": {"calculation": "magnetocrystalline anisotropy", "settings": {"functional": "r2SCAN", "self-consistent": false}}, "method": {"name": "magnetocrystalline anisotropy, for the crystal as relaxed in r²SCAN+U+rVV10 (U = 1.7 eV on Mn)", "program": "dft"}, "notes": ["The remaining notes are on the crystal's structure and ground state.", "In our tests on oxides of divalent Mn or Ni, the gap in r²SCAN with a U was mostly too narrow, by up to 1.8 eV.", "r²SCAN+U+rVV10 can choose the wrong magnetic order, or give one to a crystal that really has none."], "caution": "The crystal's structure or ground state is in some doubt; see the notes after the results.", "structure": {"cell": {"a": 9.063}, "sites": [["Na", "4a", 0.0603, 0.0603, 0.0603], ["Mn", "4a", 0.6236, 0.6236, 0.6236], ["H", "12b", -0.0031, 0.9346, 0.7125], ["C", "12b", 0.0203, 0.2096, 0.3896], ["O", "12b", 0.0403, 0.0947, 0.3155], ["O", "12b", 0.0472, 0.8228, 0.1535]], "relaxed_in": "r²SCAN+U+rVV10 (U = 1.7 eV on Mn)", "starting_structure": "a measured one from the Crystallography Open Database"}, "ground_state": {"method": "r²SCAN+U+rVV10", "program": "dft", "energy_above_hull_meV_per_atom": 138, "magnetic_order": "antiferromagnetic", "kind_of_order_is_decided_in_this_method": false}, "notes_on_the_results": {"notes": ["The anisotropy is not settled, since the spins' response to spin–orbit coupling comes out unstable. An unstable response may be the method's fault, or the calculated collinear order may be no minimum.", "The remaining notes are on the crystal's structure and ground state.", "Its volume ends 7% smaller than in the measured structure from which it began.", "The magnetic order is undecided, since the lowest states are too close to rank with confidence.", "The gap depends on the order: in r²SCAN+U+rVV10 and on the same k-points, another state, with a net moment of 5.0 μB per formula unit, has a gap that is 0.09 eV narrower."]}, "run_times": {"this_calculation": ["r²SCAN single point with force-theorem magnetic anisotropy, stopped by an error, 3 runs (56 atoms, 3×3×3 k-mesh, spin-polarised): 3.7 to 6.2 min each on 16 vCPUs (AMD EPYC), summing to 16 min."]}}